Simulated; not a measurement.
{"formula": "Na2Mn2USe6", "space_group": "C2/m", "property": "magnetic ground state among collinear orders", "method": {"name": "r²SCAN+rVV10", "program": "dft", "known_error": "On compounds of Ce, Yb and the actinides in our tests, it told rightly whether a magnet has a net moment or is an antiferromagnet in 29 of 41, and gave moments to 30 of 43 that have no magnetic order. Its competing phases and elements may have used any of our builds. Put on one zero, their energies agreed within 0.13 meV per atom in nine of ten, but about one magnetic run in fifty ended in another state."}, "notes": ["The moments are spins alone, and a site's is that within a sphere whose radius is about 0.4 of its atom's shortest bond.", "A label such as Se1 counts that element's sites, in the structure's order.", "The values with spin–orbit coupling rest on a further run, with no atom moved and the spins started along c. All the others leave it out. A small change in an actinide's spin doesn't show that the coupling matters little.", "The polarisation is averaged over about 0.1 eV.", "A partly filled 5f shell has several states in r²SCAN, and a calculation can end in one that is up to 0.1 eV per atom above the lowest, with another gap and another ranking of the magnetic orders.", "The moments on uranium are the spins alone, without the orbital moment, which opposes the spin and is usually as large or larger. The real moments on uranium, and their order, may be quite different, or they may vanish.", "r²SCAN+rVV10 can give a metal moments that are too large, or that the real one lacks, and can choose the wrong order."], "caution": "Some of these results are doubtful; see the notes after them.", "structure": {"cell": {"a": 6.748, "b": 11.331, "c": 7.373, "beta": 108.41}, "sites": [["Na", "4g", 0, 0.1616, 0], ["Mn", "4h", 0, 0.3305, 0.5], ["U", "2c", 0, 0, 0.5], ["Se", "4i", 0.2802, 0, 0.2891], ["Se", "8j", 0.2368, 0.1736, 0.7229]], "relaxed_in": "r²SCAN+rVV10", "starting_structure": "a calculated one from the Alexandria database"}, "values": {"magnetic_order": "ferromagnetic", "kind_of_order_is_decided_in_this_method": false, "net_moment_μB_per_formula_unit": 10.0, "magnetisation_T": 0.44, "site_moments_μB": {"Mn": 4.12, "U": 1.58, "Se1": -0.08, "Se2": -0.07}, "spin_polarisation_at_fermi_level_percent": 100, "whole_band_gap_of_the_insulating_spin_eV": 2.08, "with_spin_orbit": {"sizes_of_spin_moments_μB": {"Mn": 4.12, "U": 1.44}, "net_spin_moment_μB_per_formula_unit": 9.94}, "without_it_on_the_same_k_points": {"sizes_of_spin_moments_μB": {"Mn": 4.12, "U": 1.58}, "net_spin_moment_μB_per_formula_unit": 10.0}, "list_of_orders": [{"order": "parallel spins", "energy_meV_per_magnetic_atom": 0}, {"order": "spins opposed in none of the Mn–U pairs at 3.75 Å, none of the Mn–Mn pairs at 3.84 Å, half at 7.30 Å and half at 7.37 Å", "energy_meV_per_magnetic_atom": 0.4}, {"order": "spins opposed in none of the Mn–U pairs at 3.75 Å, none of the Mn–Mn pairs at 3.84 Å, all at 7.30 Å and all at 7.37 Å", "energy_meV_per_magnetic_atom": 1.6}, {"order": "spins opposed in all of the Mn–U pairs at 3.75 Å, 2/3 of the Mn–Mn pairs at 3.84 Å, all at 7.30 Å and none at 7.37 Å", "energy_meV_per_magnetic_atom": 35}]}, "ground_state": {"method": "r²SCAN+rVV10", "program": "dft", "energy_above_hull_meV_per_atom": 19}, "notes_on_the_results": {"notes": ["By their coarse meshes of k-points, the list's energies can be several meV off.", "The magnetic order is undecided, since the lowest states are too close to rank with confidence. One of them has opposed spins and no net moment, and the values are for another.", "This is the lowest state found from 17 collinear starts. The list's distances and energies, per Mn or U atom, are from rougher runs with fewer k-points, on the structure relaxed from parallel spins. With the full k-points, and relaxed only where that promised a gain, the best other state of short period (spins opposed in none of the Mn–U pairs at 3.75 Å, none of Mn–Mn at 3.84 Å, all at 7.30 Å and all at 7.37 Å) lies 1.5 meV per Mn or U atom higher. An order that turns over less often, as with two layers up and two down, or unevenly, as with one spin in four, lies closer to parallel spins, at +0.7 meV per Mn or U atom with the full k-points, but isn't counted as the best other state. The list leaves out further states, from +29 up.", "It is a half-metal, with its gap in the minority spin. r²SCAN puts the filled 5f levels of uranium too high and the empty ones too low, which can close a gap, and then makes its magnetic order and spin polarisation unreliable.", "The ground state's bands, in r²SCAN+rVV10, touch or overlap only slightly, and that functional can close a real gap."]}}